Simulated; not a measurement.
{"material": "amorphous SiO₂/largely crystalline HfO₂ with an oxide layer of 50% W and 50% Zr, at 10.9×10¹⁴ cations/cm²", "family": "thinner and thicker dipole layers between amorphous silica and largely crystalline hafnia", "design": {"dopant": "Zr", "codopant": "W", "share": 50, "cations": 12}, "added_cations_1e14_per_cm2": {"W": 5.44, "Zr": 5.44}, "method": "Learned potentials made this structure. NEP89 quenched the two films, and PET-MAD relaxed them, and then, with every mass set to 25 u, melted the middle of the stack at 5000 K, held it at 3200 K for 4.5 ps, cooled it to 1400 K in 9 ps and then to 100 K, and relaxed it. r²SCAN at 500 eV (PAW, Γ point, dipole correction) then relaxed it for up to 12 steps, towards 0.12 eV/Å. Atoms tagged 0 stayed where the potentials put them, and those tagged 2 moved as one body. The undoped stacks' and crystalline oxides' values were calculated beforehand in the DFT code, with the same PAW files. A threshold shift is the vacuum step of a blank, which is the same stack with a layer of HfO₂, less this stack's. The blank's layer has as many cations as this one. What HSE06 adds to the blank is taken from a blank with eight. No cell was tested for whether bonds still join the silica to the hafnia.", "check_against_measurements": "At this dose the method failed its check. With La, Al and Y, mean shifts from the blank were 0.37 V off, where predicting no shift gives 0.29, though the three came out in the measured order. From the stack with no layer, which wasn't the check's zero, they were 0.20 V off. The measured values were interpolated or scaled from other doses, and the other elements and quantities are unchecked at this one. No measured shift was compared for W. No measured shift was compared for Zr.", "limits": "There is no silicon channel, gate metal or fixed charge, and the layer was put at the interface by hand. The potentials have no explicit long-range electrostatics. PET-MAD's energies favour large dipoles more than r²SCAN's do, so it probably exaggerates differences between layers. The slab's free faces can set its gap. The melt's height is fixed by an assumed volume for each oxide, which the added thickness mostly repeats.", "note": "This is one small glass. Its step scatters from glass to glass by 0.6 to 1.2 V, depending on the layer, so only the mean of many is a prediction. A state's shares are as the DFT code divides it among the atoms, and another division would give other shares.", "zero_of_the_shifts": "The blank only adds HfO₂ to HfO₂, which should shift nothing, yet its vacuum step lies 0.41 ± 0.05 V from that of the stack with no layer, for an unknown cause. So the zero of these shifts is unsure by about that much, and those from the blank were mostly more negative than the measured ones. This layer's mean shift is negative from the blank and positive from the stack with no layer, so the calculation doesn't show which way it moves a threshold.", "threshold_shift_of_all_cells_V": {"mean": -0.16, "standard_error": 0.068, "cells": 128, "mean_from_the_stack_with_no_layer": 0.25}, "r2SCAN": {"vacuum_step_hafnia_less_silica_eV": -2.096, "slab_gap_eV": 2.968, "highest_filled_state_shares": {"Si": 0.0, "O": 0.94, "Hf": 0.06, "Zr": 0.0, "W": 0.0}, "lowest_empty_state_shares": {"Si": 0.0, "O": 0.38, "Hf": 0.04, "Zr": 0.03, "W": 0.55}, "threshold_shift_V": 0.184, "largest_force_left_eV_per_angstrom": 0.084, "dopants": {"W": {"effective_coordination_number": 4.26, "oxygen_bond_angstrom": 1.823, "share_of_its_oxygens_on_Si": 0.16, "share_of_its_oxygens_on_Hf": 0.36}, "Zr": {"effective_coordination_number": 4.73, "oxygen_bond_angstrom": 2.041, "share_of_its_oxygens_on_Si": 0.39, "share_of_its_oxygens_on_Hf": 0.18}}, "Si_O_Si_bridges": 41, "oxygens_on_one_Si": 14, "O_O_bonds": 0}, "structure_from_the_learned_potentials": {"cell_angstrom": [10.5, 10.5, 32.0], "elements": "Si O Si O O O O O O Si O O O O Si Si O Si O Si O O O O Si O Si Si O O Si O O Si Si Si O O O Si O Si O O O Si Si Si Si O O O O O O O O O O O Si Si O O Si O O Si O O O O O O O Hf Hf O O Hf O O O Hf O O Hf O Hf O O Hf O Hf O O Hf Hf O O Hf O O Hf O O O O Hf Hf Hf O O O O O Hf O Hf O O O O O O O O Hf Hf O O O Hf Hf Hf O O O O O O Hf Hf O O O O O O Zr O O W Zr O Zr O O O O O W O O O O O O O O O O O W O Zr Zr O W W O Zr O O W O", "tags": "000101000011010100011110011110011111011001010010000110010001110111100011112121111121212121212111112212112121222211122122222112111221221212221222111111111111111111111111111111111111111111", "positions_angstrom": [[9.522, 5.212, 6.648], [1.116, 10.161, 7.859], [8.882, 2.516, 6.641], [9.663, 9.461, 10.122], [2.77, 6.05, 5.816], [8.212, 3.533, 12.926], [8.828, 3.955, 5.864], [6.67, 3.954, 9.214], [2.35, 8.626, 5.934], [1.227, 9.735, 6.269], [6.894, 7.489, 17.419], [9.994, 5.43, 12.741], [7.623, 1.512, 6.374], [4.246, 8.153, 10.381], [9.323, 7.994, 6.588], [3.366, 4.415, 9.379], [2.025, 3.406, 5.553], [4.542, 7.228, 9.099], [2.175, 1.933, 7.604], [3.323, 0.634, 11.26], [7.627, 0.514, 11.05], [0.77, 1.796, 9.782], [2.617, 2.044, 11.708], [5.944, 7.46, 8.28], [6.15, 8.318, 6.9], [4.913, 0.52, 11.559], [4.856, 6.315, 13.427], [6.987, 8.024, 12.117], [2.93, 0.412, 9.678], [8.635, 5.38, 8.016], [1.447, 2.0, 6.147], [7.232, 8.569, 10.569], [6.549, 9.224, 13.109], [8.281, 8.271, 17.263], [9.388, 4.045, 11.977], [1.405, 2.796, 10.924], [1.71, 0.561, 5.426], [4.214, 3.067, 9.595], [8.177, 9.775, 18.094], [3.375, 7.465, 6.384], [9.518, 6.581, 5.806], [6.375, 1.166, 11.901], [7.717, 8.217, 6.48], [4.277, 5.71, 9.702], [3.365, 7.484, 8.009], [2.111, 4.739, 6.53], [10.383, 8.074, 9.62], [8.258, 4.146, 8.991], [6.875, 0.624, 7.541], [3.033, 4.495, 7.825], [9.944, 7.774, 8.094], [8.461, 8.575, 15.653], [8.93, 4.297, 10.456], [5.924, 9.937, 6.993], [8.842, 2.826, 8.239], [9.433, 10.004, 13.837], [4.935, 7.755, 5.929], [0.576, 4.932, 7.028], [10.242, 9.147, 5.9], [9.79, 6.884, 10.578], [8.103, 9.877, 9.999], [5.769, 2.715, 9.621], [5.98, 1.523, 8.533], [5.994, 6.733, 12.319], [9.843, 6.993, 12.182], [4.501, 4.612, 13.548], [3.446, 6.929, 12.976], [1.67, 0.915, 8.756], [10.326, 1.927, 6.27], [8.086, 10.448, 8.386], [2.019, 4.183, 10.282], [1.436, 8.068, 9.968], [0.062, 0.965, 17.998], [4.503, 3.104, 18.857], [1.426, 4.679, 26.569], [3.171, 7.855, 22.408], [8.432, 6.124, 25.039], [10.152, 5.37, 20.765], [7.803, 1.613, 18.767], [10.178, 9.684, 22.547], [5.553, 5.28, 18.86], [1.112, 0.969, 22.879], [6.675, 2.288, 24.563], [10.197, 2.428, 22.489], [1.42, 2.236, 26.507], [4.677, 1.124, 22.853], [3.175, 3.531, 26.146], [3.326, 4.067, 20.907], [6.676, 3.538, 26.15], [8.401, 4.673, 19.029], [4.93, 9.93, 26.566], [4.794, 10.484, 21.093], [10.173, 7.531, 24.548], [1.68, 5.336, 21.066], [8.778, 0.923, 22.917], [1.846, 6.236, 22.798], [10.121, 5.702, 18.642], [6.631, 3.669, 18.458], [6.68, 10.258, 24.753], [8.432, 9.936, 26.564], [6.638, 2.412, 22.38], [3.18, 5.002, 24.754], [1.512, 3.92, 19.205], [6.848, 7.704, 22.519], [10.176, 10.257, 24.742], [3.145, 1.51, 20.689], [3.174, 2.281, 24.558], [1.297, 6.663, 19.354], [4.93, 0.873, 25.044], [10.179, 8.785, 26.132], [1.427, 0.87, 25.031], [10.168, 2.285, 24.552], [6.74, 6.5, 20.89], [8.437, 3.483, 22.458], [8.199, 6.14, 22.937], [8.428, 2.243, 26.515], [4.93, 6.121, 25.042], [4.02, 7.215, 17.738], [3.181, 8.784, 26.136], [6.69, 7.536, 24.557], [3.183, 7.53, 24.553], [3.181, 10.254, 24.745], [4.924, 4.682, 26.574], [4.989, 3.663, 22.634], [8.458, 8.765, 22.387], [1.429, 7.488, 26.502], [5.399, 10.261, 19.008], [3.232, 2.663, 22.494], [8.232, 5.086, 21.221], [8.439, 7.492, 26.514], [6.678, 5.009, 24.76], [6.597, 3.793, 20.753], [8.427, 0.877, 25.037], [1.428, 6.116, 25.035], [5.058, 5.255, 21.093], [4.922, 2.239, 26.52], [1.352, 3.593, 22.331], [4.934, 7.489, 26.512], [8.429, 4.686, 26.571], [10.178, 5.003, 24.75], [4.945, 6.377, 22.858], [6.684, 8.786, 26.142], [10.175, 3.532, 26.142], [1.43, 9.93, 26.557], [6.108, 9.96, 16.236], [10.493, 9.531, 16.454], [2.375, 9.472, 17.755], [9.926, 9.983, 20.438], [3.297, 9.138, 20.605], [5.498, 6.197, 16.902], [1.615, 4.735, 14.428], [8.428, 7.531, 12.712], [9.422, 0.789, 19.302], [1.619, 0.19, 16.584], [5.825, 1.935, 17.346], [7.471, 10.206, 14.598], [5.163, 8.939, 22.309], [1.404, 8.782, 22.51], [6.534, 0.972, 21.088], [7.966, 1.376, 15.76], [0.208, 3.109, 11.95], [10.242, 5.086, 15.119], [2.489, 1.709, 17.813], [0.118, 7.014, 15.072], [5.336, 6.632, 14.932], [6.216, 2.583, 11.162], [9.905, 3.279, 14.947], [0.531, 7.954, 12.757], [3.441, 6.595, 20.73], [1.613, 9.68, 14.699], [3.79, 4.651, 16.302], [6.734, 1.378, 13.484], [9.927, 2.103, 20.412], [10.499, 8.853, 14.724], [2.997, 2.291, 15.009], [7.822, 3.138, 14.855], [2.62, 8.126, 11.582], [2.658, 9.967, 12.139], [3.227, 4.006, 14.778], [2.865, 2.699, 19.235], [6.749, 4.245, 16.544], [2.828, 7.951, 19.015], [9.414, 7.391, 18.005], [8.506, 5.349, 15.051], [6.491, 0.362, 17.731], [0.164, 4.972, 16.865]]}, "structure_after_r2SCAN": {"cell_angstrom": [10.5, 10.5, 32.0], "elements": "Si O Si O O O O O O Si O O O O Si Si O Si O Si O O O O Si O Si Si O O Si O O Si Si Si O O O Si O Si O O O Si Si Si Si O O O O O O O O O O O Si Si O O Si O O Si O O O O O O O Hf Hf O O Hf O O O Hf O O Hf O Hf O O Hf O Hf O O Hf Hf O O Hf O O Hf O O O O Hf Hf Hf O O O O O Hf O Hf O O O O O O O O Hf Hf O O O Hf Hf Hf O O O O O O Hf Hf O O O O O O Zr O O W Zr O Zr O O O O O W O O O O O O O O O O O W O Zr Zr O W W O Zr O O W O", "tags": "000101000011010100011110011110011111011001010010000110010001110111100011112121111121212121212111112212112121222211122122222112111221221212221222111111111111111111111111111111111111111111", "positions_angstrom": [[9.522, 5.212, 6.648], [1.116, 10.161, 7.859], [8.882, 2.516, 6.641], [9.721, 9.438, 10.118], [2.77, 6.05, 5.816], [8.192, 3.477, 12.847], [8.828, 3.955, 5.864], [6.67, 3.954, 9.214], [2.35, 8.626, 5.934], [1.227, 9.735, 6.269], [7.072, 7.333, 17.181], [10.054, 5.324, 12.666], [7.623, 1.512, 6.374], [4.301, 8.19, 10.362], [9.323, 7.994, 6.588], [3.35, 4.414, 9.38], [2.025, 3.406, 5.553], [4.542, 7.228, 9.099], [2.175, 1.933, 7.604], [3.337, 0.606, 11.234], [7.649, 0.426, 11.024], [0.761, 1.769, 9.781], [2.633, 2.017, 11.702], [5.944, 7.46, 8.28], [6.15, 8.318, 6.9], [4.921, 0.487, 11.548], [4.971, 6.124, 13.164], [7.045, 7.878, 11.932], [2.949, 0.422, 9.654], [8.635, 5.38, 8.016], [1.447, 2.0, 6.147], [7.323, 8.477, 10.426], [6.574, 9.064, 12.925], [8.461, 8.111, 17.04], [9.398, 3.95, 11.926], [1.414, 2.755, 10.915], [1.71, 0.561, 5.426], [4.221, 3.085, 9.611], [8.377, 9.628, 17.82], [3.375, 7.465, 6.384], [9.518, 6.581, 5.806], [6.4, 1.1, 11.841], [7.717, 8.217, 6.48], [4.224, 5.73, 9.732], [3.365, 7.484, 8.009], [2.111, 4.739, 6.53], [10.439, 8.061, 9.59], [8.258, 4.146, 8.991], [6.875, 0.624, 7.541], [3.033, 4.495, 7.825], [9.944, 7.774, 8.094], [8.676, 8.391, 15.429], [8.958, 4.284, 10.433], [5.924, 9.937, 6.993], [8.842, 2.826, 8.239], [9.612, 9.834, 13.627], [4.935, 7.755, 5.929], [0.576, 4.932, 7.028], [10.242, 9.147, 5.9], [9.871, 6.805, 10.477], [8.158, 9.83, 9.947], [5.77, 2.715, 9.608], [5.98, 1.523, 8.533], [6.075, 6.566, 12.033], [9.898, 6.872, 12.071], [4.61, 4.437, 13.238], [3.553, 6.8, 12.84], [1.67, 0.915, 8.756], [10.326, 1.927, 6.27], [8.086, 10.448, 8.386], [2.004, 4.155, 10.288], [1.496, 8.056, 9.917], [0.28, 0.893, 17.679], [4.788, 2.905, 18.586], [1.668, 4.482, 26.172], [3.435, 7.664, 22.014], [8.673, 5.927, 24.642], [10.396, 5.146, 20.416], [7.974, 1.507, 18.369], [10.447, 9.499, 22.134], [5.776, 5.104, 18.54], [1.264, 0.733, 22.469], [6.916, 2.091, 24.166], [10.442, 2.265, 22.1], [1.662, 2.039, 26.11], [4.943, 0.939, 22.459], [3.417, 3.334, 25.748], [3.595, 3.889, 20.56], [6.918, 3.341, 25.753], [8.613, 4.511, 18.659], [5.171, 9.733, 26.169], [5.052, 10.301, 20.693], [10.415, 7.334, 24.151], [1.929, 5.138, 20.701], [8.95, 0.789, 22.536], [2.097, 6.036, 22.424], [10.336, 5.536, 18.322], [6.848, 3.475, 18.16], [6.921, 10.061, 24.356], [8.674, 9.739, 26.167], [6.963, 2.175, 22.0], [3.421, 4.805, 24.357], [1.764, 3.711, 18.897], [7.107, 7.537, 22.126], [10.418, 10.06, 24.345], [3.379, 1.319, 20.351], [3.416, 2.084, 24.161], [1.513, 6.487, 19.032], [5.171, 0.676, 24.647], [10.421, 8.588, 25.735], [1.669, 0.673, 24.634], [10.41, 2.088, 24.155], [7.0, 6.317, 20.513], [8.699, 3.334, 22.128], [8.447, 5.974, 22.554], [8.669, 2.046, 26.118], [5.171, 5.924, 24.645], [4.181, 7.006, 17.36], [3.422, 8.586, 25.739], [6.931, 7.339, 24.16], [3.425, 7.333, 24.156], [3.423, 10.057, 24.348], [5.165, 4.485, 26.177], [5.301, 3.479, 22.272], [8.696, 8.615, 22.001], [1.671, 7.291, 26.104], [5.643, 10.156, 18.632], [3.553, 2.511, 22.134], [8.48, 4.896, 20.863], [8.681, 7.295, 26.117], [6.92, 4.812, 24.363], [6.869, 3.582, 20.385], [8.669, 0.68, 24.64], [1.67, 5.919, 24.638], [5.316, 5.079, 20.717], [5.164, 2.042, 26.122], [1.625, 3.373, 21.965], [5.176, 7.292, 26.115], [8.67, 4.49, 26.174], [10.42, 4.806, 24.353], [5.181, 6.199, 22.474], [6.926, 8.589, 25.745], [10.416, 3.335, 25.744], [1.672, 9.733, 26.159], [6.291, 9.71, 15.911], [10.696, 9.402, 16.264], [2.63, 9.333, 17.438], [10.179, 9.846, 20.039], [3.554, 8.952, 20.233], [5.7, 6.03, 16.602], [1.763, 4.513, 14.163], [8.474, 7.398, 12.586], [9.591, 0.632, 18.923], [1.849, 0.059, 16.292], [5.93, 1.777, 16.913], [7.66, 9.986, 14.325], [5.423, 8.756, 21.912], [1.648, 8.568, 22.098], [6.823, 0.739, 20.711], [8.111, 1.089, 15.627], [0.196, 3.0, 11.933], [10.395, 4.918, 14.912], [2.775, 1.538, 17.486], [0.336, 6.845, 14.922], [5.554, 6.406, 14.636], [6.25, 2.528, 11.133], [9.994, 3.113, 14.759], [0.608, 7.802, 12.626], [3.687, 6.404, 20.343], [1.798, 9.469, 14.485], [3.96, 4.438, 16.001], [6.832, 1.257, 13.415], [10.025, 1.962, 20.051], [10.665, 8.68, 14.567], [3.174, 2.066, 14.726], [7.924, 2.918, 14.734], [2.671, 8.074, 11.534], [2.664, 9.922, 12.078], [3.377, 3.787, 14.487], [3.132, 2.513, 18.91], [6.912, 4.034, 16.235], [3.026, 7.774, 18.657], [9.614, 7.238, 17.749], [8.689, 5.257, 14.998], [6.698, 0.26, 17.304], [0.481, 4.765, 16.616]]}, "run_times": ["melt and quench of 2 cells with the learned potential PET-MAD, 64 runs (186 atoms): 4,592 to 6,851 s each on 4 vCPUs (AMD EPYC).", "r²SCAN relaxation, 128 runs (186 atoms): 148 to 1,033 s each on 16 vCPUs (AMD EPYC, Intel Xeon).", "HSE06 single point, 4 runs (186 atoms): 611 to 1,264 s each on 16 vCPUs (AMD EPYC, Intel Xeon)."]}